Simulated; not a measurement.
{"formula": "NdEr3S6", "space_group": "P2_1/m", "property": "point defect", "of": {"defect": "Zr on Nd's site"}, "method": {"name": "HSE06 supercell at one k-point, with the atoms held where r²SCAN left them after a search in PBEsol, and corrected for its size", "program": "VASP 6.6.1, with our DFT code for the band gap and the permittivities, and pydefect 0.10.1 for the correction"}, "notes": ["Charges from +2 to −1 were calculated, in a supercell of 60 atoms whose images lie 11.0 Å apart. There, at one mean-value k-point, away from Γ, VASP relaxed twelve defect structures with PBEsol, and then, with r²SCAN, the best at each charge that the defect held. A relaxation stops, often at its first step in the second functional, once it is predicted to gain under 4 meV more in the first or 8 meV in the second, and that gain is counted. One that runs out of steps may have up to 50 meV left. The size correction (after Kumagai and Oba) uses a static permittivity of 14.3 to 16.9 by axis.", "Only the nearest neighbours are listed, so longer bonds may be left out.", "The remaining notes are on the crystal's structure and ground state.", "Nd and Er are calculated as trivalent, with their 4f electrons held in the core, so those moments and levels are left out. Their PAW files are pslibrary's, regenerated with an added f projector that was set by agreement with VASP.", "The gap in r²SCAN is typically 20 to 30% too narrow, by our tests."], "caution": "Some of these results are doubtful; see the notes after them.", "structure": {"cell": {"a": 10.992, "b": 3.952, "c": 11.262, "beta": 108.85}, "sites": [["Nd", "2e", 0.0492, 0.25, 0.1952], ["Er", "2e", 0.1614, 0.25, 0.5868], ["Er", "2e", 0.4412, 0.25, 0.3328], ["Er", "2e", 0.6801, 0.25, 0.0019], ["S", "2e", 0.1186, 0.25, 0.9635], ["S", "2e", 0.3944, 0.25, 0.5584], ["S", "2e", 0.4777, 0.25, 0.1117], ["S", "2e", 0.7343, 0.25, 0.7719], ["S", "2e", 0.8027, 0.25, 0.2513], ["S", "2e", 0.9182, 0.25, 0.5932]], "relaxed_in": "r²SCAN", "starting_structure": "a calculated one from the Materials Project"}, "values": {"host_band_gap_eV": 1.8, "stable_charges": [1, 0], "further_charges_may_be_stable": true, "transition_levels": [{"charges": "+1/0", "above_valence_band_eV": null, "below_conduction_band_eV": null}]}, "ground_state": {"method": "r²SCAN", "program": "our DFT code", "energy_above_hull_meV_per_atom": 0, "magnetic_order_without_4f_moments": "none"}, "notes_on_the_results": {"notes": ["VASP then ran HSE06 on four of the defect's structures and on the perfect cell, with the atoms held. Those are the states that were stable in r²SCAN or might become so, with any other spin that lay lowest in PBEsol but that neither of the two could hold, and the hybrid hasn't tested any other charge. The valence-band top is the perfect cell's highest level, moved by r²SCAN's step from its k-point to the true top, and the gap of 1.8 eV is HSE06's by our DFT code. The 4f electrons of Nd and Er are held in the core, so any band edge, level or trapping that they would bring is left out.", "As the Fermi level rises through the gap, the defect's charge goes from +1 to 0. (+1/0) isn't settled: at a charge of 0, the study in r²SCAN, with self-interaction taken out, traps its electron, and the hybrid binds it less than that study does, and by under 0.6 eV if at all, on a structure from that study. It isn't known whether the defect can turn negative.", "Counting from the valence-band top, the study from r²SCAN's energies, in the same gap, has (+1/0) at 1.47 eV. That study's energy at a charge of 0 isn't plain r²SCAN's, whose self-interaction tends to spread a carrier. The trapped electron's energy is taken from its orbital, as calculated in the same structure without that carrier.", "At a charge of +1, it has 8 S at 2.62 to 2.98 Å, where Nd had 8 S at 2.89 to 3.03 Å.", "With self-interaction taken out, the study in r²SCAN traps an electron 0.34 eV from the conduction-band bottom, at a charge of 0. Methods can differ by half an eV or more on such a carrier, even on one structure.", "Where Zr has a partly filled d or f shell, its levels are less sure, since its structures and spins come from semilocal functionals, and a hybrid too can misplace such a shell. At a charge of −1 the extra electrons spread widely from each of the search's usual starting structures that settled in PBEsol, whose conduction band lies too low. So four distorted starting structures were relaxed again at a k-point where that band lies 0.64 eV higher. None gave a settled structure with those electrons localised in the gap. A DX centre isn't ruled out.", "These further numbers aren't settled. A state at a charge of 0 isn't counted, since a carrier is bound less than in r²SCAN with its self-interaction taken out. If it is counted, then by HSE06's own states, at +2, +1 and 0, (+1/0) lies 0.21 eV below the conduction-band bottom.", "No starting structure put a second electron into the first one's distortion, so a state with two may lie lower than any here, which would deepen its level or add one."], "on_the_method": {"known_error": "Twenty donors' levels were 0.13 eV from measured ones on average, but the eight deeper than 0.1 eV were 0.3 off and the worst 1.2."}}, "run_times": {"this_property": ["Our DFT code, r²SCAN single point (20 atoms, 24 k-points): 19 s on 4 vCPUs (Intel Xeon).", "Our DFT code, HSE06 single point (20 atoms, 48 k-points): 1.9 min on 32 vCPUs (AMD EPYC).", "Our DFT code, r²SCAN single point with band energies (20 atoms, 48 k-points, bands at 4 k-points): 24 s on 4 vCPUs (Intel Xeon).", "Our DFT code, r²SCAN DFPT Γ-point phonons, permittivity and Born charges with their ground state (20 atoms, 48 k-points, 336-point k-mesh for the field's response in a reduced basis): 34 min on 16 vCPUs (Intel Xeon).", "pydefect, finite-size charge corrections, 21 runs: 2 to 4 s each on 4 vCPUs (AMD EPYC), summing to 56 s.", "Its runs, timed or not, include those on the perfect crystal, and the semilocal search for the defect's structures."]}}